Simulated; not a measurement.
{"formula": "C12H11Br4NO2", "space_group": "P2_1", "property": "orbital make-up of the electronic states", "method": {"name": "r²SCAN+rVV10, with Löwdin's projections of the states", "program": "our DFT code", "known_error": "In our tests on 61 crystals, our DFT code and VASP agreed within 0.05 eV on a centre and 1 point on a share nine times in ten, but another choice of orbitals often changes a share by 10 to 60% of itself, and typically moves a centre by 0.1 eV, or by 0.3 for an early metal's d and 0.7 for a metal's p."}, "notes": ["Our DFT code projects the states on free atoms' orbitals, made orthogonal by Löwdin's method, and our own script averages over energy, so counts and shares are approximate.", "A shell's centre is the mean energy of the middle 80% of its filled states, over all its element's atoms, and its marks are the means around their 10% and 90% points. Its count includes its share of the bonds, so a formally empty shell has one too.", "What a shell has below the lowest energy that is counted, as in the 2s bands of N, O and F, is left out, so its count can be short.", "Energies are from the valence-band top, and states are counted down to −12 eV. A shell may have gaps between its marks, so its centre is a mean and needn't be a level. Weight in a distant band can pull a mark far out, and the centre too.", "The shares of the highest filled and the lowest empty state are means over any states that are degenerate with them. Those within 0.3 eV can differ, since a flatter band nearby can outweigh that state.", "The rest of the states lies in shells that aren't named, such as most elements' outer s, or in no orbital, as between the atoms.", "These states are calculated without spin–orbit coupling, which would split Br 4p.", "The remaining notes are on the crystal's structure and ground state.", "In a crystal of molecules, the gap in r²SCAN+rVV10 was typically 35 to 45% narrower than by G₀W₀ in our tests."], "structure": {"cell": {"a": 6.164, "b": 13.247, "c": 9.092, "beta": 106.71}, "sites": [["C", "2a", 0.006, 0, 0.2611], ["C", "2a", 0.1134, 0.3876, 0.3556], ["C", "2a", 0.1967, 0.0581, 0.2246], ["C", "2a", 0.205, 0.2053, 0.359], ["C", "2a", 0.2494, 0.0206, 0.0825], ["C", "2a", 0.2845, 0.3143, 0.3543], ["C", "2a", 0.3202, 0.7733, 0.4581], ["C", "2a", 0.3751, 0.1276, 0.4586], ["C", "2a", 0.3676, 0.7325, 0.3167], ["C", "2a", 0.3928, 0.6645, 0.4513], ["C", "2a", 0.4632, 0.3469, 0.2774], ["C", "2a", 0.4763, 0.8489, 0.5527], ["H", "2a", 0.0216, 0.5237, 0.6308], ["H", "2a", 0.0456, 0.9196, 0.2685], ["H", "2a", 0.0569, 0.2088, 0.4024], ["H", "2a", 0.0962, 0.0164, -0.0139], ["H", "2a", 0.1507, 0.5109, 0.831], ["H", "2a", 0.1429, 0.7864, 0.4489], ["H", "2a", 0.2621, 0.6074, 0.4385], ["H", "2a", 0.2953, 0.0927, 0.5395], ["H", "2a", 0.3224, 0.9451, 0.1036], ["H", "2a", 0.3701, 0.0709, 0.0533], ["H", "2a", 0.4687, 0.9228, 0.4996], ["O", "2a", 0.1427, 0.1637, 0.2093], ["O", "2a", 0.4004, 0.055, 0.3496], ["N", "2a", 0.0192, 0.9468, 0.6338], ["Br", "2a", 0.1197, 0.714, 0.1338], ["Br", "2a", 0.3619, 0.2737, 0.7341], ["Br", "2a", 0.3926, 0.7518, 0.8218], ["Br", "2a", 0.411, 0.4741, 0.171]], "relaxed_in": "r²SCAN+rVV10", "starting_structure": "a measured one from the Crystallography Open Database"}, "values": {"filled_shells": {"C 2p": {"electrons_per_atom": 2.6, "centre_eV": -4.69, "lower_mark_eV": -9.1, "upper_mark_eV": -1.5}, "H 1s": {"electrons_per_atom": 0.7, "centre_eV": -4.91, "lower_mark_eV": -9.9, "upper_mark_eV": -2.0}, "O 2p": {"electrons_per_atom": 4.5, "centre_eV": -3.4, "lower_mark_eV": -8.4, "upper_mark_eV": -0.3}, "N 2p": {"electrons_per_atom": 3.5, "centre_eV": -2.83, "lower_mark_eV": -4.0, "upper_mark_eV": -1.5}, "Br 4p": {"electrons_per_atom": 5.0, "centre_eV": -1.79, "lower_mark_eV": -5.4, "upper_mark_eV": -0.5}}, "shares_within_0.3_eV_of_the_valence_band_top_percent": {"Br 4p": 35, "O 2p": 34, "C 2p": 24, "H 1s": 4, "N 2p": 1, "the rest": 2}, "shares_within_0.3_eV_of_the_conduction_band_bottom_percent": {"Br 4p": 40, "C 2p": 17, "N 2p": 3, "H 1s": 2, "O 2p": 1, "the rest": 37}, "shares_of_the_highest_filled_state_percent": {"Br 4p": 35, "O 2p": 33, "C 2p": 24, "H 1s": 4, "N 2p": 1, "the rest": 2}, "shares_of_the_lowest_empty_state_percent": {"Br 4p": 41, "C 2p": 16, "N 2p": 3, "H 1s": 2, "the rest": 39}}, "ground_state": {"method": "r²SCAN+rVV10", "program": "our DFT code", "energy_above_hull_meV_per_atom": 377, "magnetic_order": "none"}, "run_times": {"this_property": ["Our DFT code, r²SCAN+rVV10 single point with density of states (60 atoms, 45 k-points, 350-point k-mesh for the density of states): 7.3 min on 16 vCPUs (Intel Xeon)."]}}